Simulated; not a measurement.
{"formula": "Ni2PdPtGe2", "space_group": "P4mm", "property": "plasma frequency and Fermi velocity", "method": {"name": "r²SCAN", "program": "The DFT code and BoltzTraP2 26.3.1", "known_error": "In our tests on 28 metals, its plasma frequencies missed the measured ones by 13% in the median and were mostly too high, most of all in the magnets Fe and FeSn, at 1.7 and 2.6 times the measured."}, "notes": ["BoltzTraP2 interpolated the bands from 581 irreducible k-points. The sums over the Fermi surface are at 300 K, without spin–orbit coupling. The plasma frequency is Drude's, unscreened. All electrons are taken to have one mean free path λ, which isn't calculated. Correlations that make electrons heavier are left out."], "structure": {"cell": {"a": 3.625, "c": 6.176}, "sites": [["Ni", "2c", 0.5, 0, 0], ["Pd", "1a", 0, 0, 0.3591], ["Pt", "1b", 0.5, 0.5, 0.6428], ["Ge", "1a", 0, 0, 0.7533], ["Ge", "1b", 0.5, 0.5, 0.2452]], "relaxed_in": "r²SCAN", "starting_structure": "a calculated one from the Open Quantum Materials Database"}, "values": {"plasma_frequency_eV": 3.48, "rms_fermi_velocity_1e5_m_per_s": 6.14, "resistivity_times_mean_free_path_1e-16_ohm_m2": 26.2, "lowest_plasma_frequency_eV": 3.13, "highest_plasma_frequency_eV": 3.64, "resistivity_times_mean_free_path_along_best_axis_1e-16_ohm_m2": 23.8, "resistivity_times_mean_free_path_along_worst_axis_1e-16_ohm_m2": 33.0}, "ground_state": {"method": "r²SCAN", "program": "dft", "energy_above_hull_meV_per_atom": 0, "magnetic_order": "none"}, "notes_on_the_results": {"notes": ["The plasma frequency is 3.64 eV in the ab plane and 3.13 along c, with a root mean square of 3.48. On their own k-mesh, these sums have 0.17 states per eV and atom at the Fermi level.", "The resistivity times λ is 23.8 × 10⁻¹⁶ Ω m² in the ab plane and 33.0 along c, with a harmonic mean of 26.2."]}, "run_times": {"this_property": ["r²SCAN single point with band energies, 4 runs (6 atoms, 512 k-points): from 23 s (bands at 105 k-points) to 40 s (bands at 320 k-points) on 4 vCPUs (AMD EPYC), summing to 2.2 min.", "r²SCAN single point with band energies (6 atoms, 512 k-points, bands at 581 k-points): 15 s on 16 vCPUs (AMD EPYC).", "BoltzTraP2, band interpolation and Boltzmann transport, 3 runs (6 atoms): from 7 s (3 bands, 105 irreducible k-points) to 11 s (4 bands, 581 irreducible k-points) on 4 vCPUs (AMD EPYC), summing to 28 s.", "Together these used 15 vCPU-minutes."]}}